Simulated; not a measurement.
{"formula": "La2Ni2Sb", "space_group": "P4/mbm", "property": "Mössbauer parameters", "of": {"nucleus": "121Sb"}, "method": {"name": "r²SCAN", "program": "dft", "known_error": "In our tests its isomer shifts missed 16 measured ones by 0.5 mm/s on average, and its quadrupole couplings missed 83 measured ones of various elements, three of them Sb's, by 10% in the median."}, "notes": ["The parameters are for atoms at rest. Velocities are for the γ ray of 37.13 keV. The coupling is eQVzz, for the ground level's tabulated quadrupole moment Q of −543 mb (Stone, IAEA, INDC(NDS)-0833, 2021).", "The isomer shift is against InSb, from the density at the nucleus by a straight line that is fitted to the measured shifts of 16 sites. In our tests that line put InSb itself at +0.47 mm/s, and not at zero. How well it ranks similar crystals hasn't been tested.", "Spin–orbit coupling is left out, which can move the gradients at and beside Sb. In our tests it moved some heavy elements' by next to nothing, and Bi's in Bi₂Se₃ by over half."], "structure": {"cell": {"a": 7.382, "c": 4.102}, "sites": [["La", "4g", 0.1829, 0.6829, 0], ["Ni", "4h", 0.384, 0.884, 0.5], ["Sb", "2b", 0, 0, 0.5]], "relaxed_in": "r²SCAN", "starting_structure": "a calculated one from the Alexandria database"}, "values": {"sites": {"Sb": {"isomer_shift_mm_per_s": 1.22, "quadrupole_coupling_mm_per_s": 8.58, "Vzz_1e21_V_per_m2": -19.6, "asymmetry": 0, "Vzz_axis": "along c"}}}, "ground_state": {"method": "r²SCAN", "program": "dft", "energy_above_hull_meV_per_atom": 152, "magnetic_order": "none"}, "notes_on_the_results": {"notes": ["By Löwdin's projections, Sb's valence shell holds 1.53 s and 3.72 p electrons, of which the p orbital along the axis of Vzz holds 1.31 electrons, and the two across it 1.20 each on average. These counts move charge from anions to cations, so they compare only between sites with like neighbours, and to about 0.03 electron. In our tests an imbalance of under 0.2 electron followed the gradient poorly. In a few test crystals an s electron was worth about −19 mm/s of shift, and a p electron +1."]}, "run_times": {"this_property": ["r²SCAN single point with electric field gradients (10 atoms, 1,782 k-points): 21 s on 16 vCPUs (AMD EPYC).", "r²SCAN single point with electric field gradients (10 atoms, 792 k-points): 42 s on 4 vCPUs (AMD EPYC).", "r²SCAN single point (10 atoms, 384 k-points): 40 s on 4 vCPUs (Intel Xeon).", "Together these used 11 vCPU-minutes."]}}